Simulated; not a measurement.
{"material": "amorphous Be₀.₉Mg₀.₁O₁ on GaN", "family": "amorphous insulators on GaN and silicon carbide", "design": {"channel": "GaN", "host": "Be", "guest": "Mg", "share": 0.1, "nitrogen": 0}, "what": "one periodic stack of amorphous Be₀.₉Mg₀.₁O₁ and GaN(0001), with two interfaces", "formula": "Be71Ga120Mg8H18N120O88", "method": "Quenched from the melt with the learned potential PET-MAD, and partly relaxed in r²SCAN with the channel's inner planes held. The barriers use this stack's line-up, HSE06 edges for the channel, and dielectric-dependent PBE0 edges for the vibrating glass. The channel is two mirrored halves, whose backs are capped with hydrogen and face each other across a gap.", "check_against_measurements": {"summary": "Barriers for holes were compared with 18 photoemission values from three groups, mostly of simple oxides on GaN. A change of insulator within one group's values was 0.63 eV off, against 1.03 eV for predicting no change, but among the metal oxides alone it was hardly better than predicting no change. Barriers for electrons failed the same check (1.6 eV off, no better than no change), and oxynitrides, the interface's own dipole and the other properties are unchecked.", "properties": {"barrier for holes": {"bar": "missed, with an error in a change of 0.63 eV, where 0.5 was allowed and predicting no change gives 1.03", "least_change_taken_as_resolved": "0.65 eV"}}, "failed": {"barrier for electrons": "an error in a change of 1.63 eV, against a bar of 0.50 and 1.60 for predicting no change"}}, "known_limit": "Against 12 measured cases on GaN and SiC, ten of this method's conduction edges were within about 0.8 eV, as often high as low. MgO's was about 3 eV too low, and that of an oxide of Al and Ti 1.5 eV too high. So a change in the barrier for electrons between insulators was no better than predicting none.", "caveats": ["By our own rule, a cell is partly crystallised if its cations' strongest Bragg peak is over half a perfect crystal's. Glassy ones have 0.15 to 0.4 of it, and some lie between.", "The hybrid's gaps of these glasses can miss those of real films by about 2 eV either way. Silica's is 9.9 eV against a measured 8.9 (Afanas'ev and Stesmans, 2000), and MgO's barriers on GaN are 2.3 eV for holes and 0.1 for electrons, against a measured 1.2 and 2.8 (Supardan and colleagues, 2019)."], "quench_ps": 14.4, "partly_crystallised": false, "strongest_bragg_peak_of_the_cations": 0.137, "barriers_ev": {"electrons": 3.211, "holes": 1.553}, "r2scan_gap_at_one_k_point_ev": 2.197, "largest_force_left_ev_angstrom": 0.103, "structure_from_learned_potential": {"lattice_angstrom": [[9.567, 5.524, 0.0], [-9.567, 5.524, 0.0], [0.0, 0.0, 44.832]], "sites_fractional": [["Ga", 0.0036, 0.5025, 0.6197], ["Ga", 0.1622, 0.8274, 0.6268], ["Ga", 0.0042, 0.0086, 0.6256], ["Ga", 0.1721, 0.3354, 0.627], ["Ga", 0.3404, 0.6681, 0.6243], ["Ga", 0.3364, 0.1694, 0.6258], ["Ga", 0.5017, 0.5021, 0.6269], ["Ga", 0.6656, 0.8323, 0.6231], ["Ga", 0.495, 0.993, 0.6265], ["Ga", 0.6641, 0.3337, 0.6267], ["Ga", 0.8283, 0.6679, 0.6265], ["Ga", 0.8375, 0.1753, 0.6284], ["N", 0.1713, 0.6672, 0.6102], ["N", 0.3285, 0.9978, 0.6127], ["N", 0.1717, 0.1718, 0.6109], ["N", 0.3357, 0.499, 0.6115], ["N", 0.5003, 0.834, 0.6094], ["N", 0.5014, 0.3359, 0.6112], ["N", 0.6644, 0.6634, 0.6098], ["N", 0.8346, 0.0065, 0.6127], ["N", 0.6652, 0.1655, 0.6135], ["N", 0.8346, 0.5009, 0.6124], ["N", 0.9985, 0.8361, 0.6126], ["N", 0.006, 0.3361, 0.6113], ["Ga", 0.1686, 0.6681, 0.5669], ["Ga", 0.3327, 0.9999, 0.5686], ["Ga", 0.1678, 0.1676, 0.5679], ["Ga", 0.334, 0.4994, 0.5681], ["Ga", 0.4999, 0.8336, 0.567], ["Ga", 0.4999, 0.3341, 0.5681], ["Ga", 0.6658, 0.6654, 0.5673], ["Ga", 0.8338, 0.0014, 0.5684], ["Ga", 0.6665, 0.1661, 0.569], ["Ga", 0.8319, 0.5, 0.5677], ["Ga", 0.9998, 0.8338, 0.5686], ["Ga", 0.0011, 0.3321, 0.5675], ["N", 0.0, 0.5, 0.5536], ["N", 0.1667, 0.8333, 0.5536], ["N", 0.0, 0.0, 0.5536], ["N", 0.1667, 0.3333, 0.5536], ["N", 0.3333, 0.6667, 0.5536], ["N", 0.3333, 0.1667, 0.5536], ["N", 0.5, 0.5, 0.5536], ["N", 0.6667, 0.8333, 0.5536], ["N", 0.5, 0.0, 0.5536], ["N", 0.6667, 0.3333, 0.5536], ["N", 0.8333, 0.6667, 0.5536], ["N", 0.8333, 0.1667, 0.5536], ["Ga", 0.0, 0.5, 0.51], ["Ga", 0.1667, 0.8333, 0.51], ["Ga", 0.0, 0.0, 0.51], ["Ga", 0.1667, 0.3333, 0.51], ["Ga", 0.3333, 0.6667, 0.51], ["Ga", 0.3333, 0.1667, 0.51], ["Ga", 0.5, 0.5, 0.51], ["Ga", 0.6667, 0.8333, 0.51], ["Ga", 0.5, 0.0, 0.51], ["Ga", 0.6667, 0.3333, 0.51], ["Ga", 0.8333, 0.6667, 0.51], ["Ga", 0.8333, 0.1667, 0.51], ["N", 0.1667, 0.6667, 0.4957], ["N", 0.3333, 1.0, 0.4957], ["N", 0.1667, 0.1667, 0.4957], ["N", 0.3333, 0.5, 0.4957], ["N", 0.5, 0.8333, 0.4957], ["N", 0.5, 0.3333, 0.4957], ["N", 0.6667, 0.6667, 0.4957], ["N", 0.8333, 1.0, 0.4957], ["N", 0.6667, 0.1667, 0.4957], ["N", 0.8333, 0.5, 0.4957], ["N", 0.0, 0.8333, 0.4957], ["N", 1.0, 0.3333, 0.4957], ["Ga", 0.1667, 0.6667, 0.452], ["Ga", 0.3333, 1.0, 0.452], ["Ga", 0.1667, 0.1667, 0.452], ["Ga", 0.3333, 0.5, 0.452], ["Ga", 0.5, 0.8333, 0.452], ["Ga", 0.5, 0.3333, 0.452], ["Ga", 0.6667, 0.6667, 0.452], ["Ga", 0.8333, 1.0, 0.452], ["Ga", 0.6667, 0.1667, 0.452], ["Ga", 0.8333, 0.5, 0.452], ["Ga", 0.0, 0.8333, 0.452], ["Ga", 1.0, 0.3333, 0.452], ["N", 0.0, 0.5, 0.4378], ["N", 0.1667, 0.8333, 0.4378], ["N", 0.0, 0.0, 0.4378], ["N", 0.1667, 0.3333, 0.4378], ["N", 0.3333, 0.6667, 0.4378], ["N", 0.3333, 0.1667, 0.4378], ["N", 0.5, 0.5, 0.4378], ["N", 0.6667, 0.8333, 0.4378], ["N", 0.5, 0.0, 0.4378], ["N", 0.6667, 0.3333, 0.4378], ["N", 0.8333, 0.6667, 0.4378], ["N", 0.8333, 0.1667, 0.4378], ["Ga", 0.0, 0.5, 0.3941], ["Ga", 0.1667, 0.8333, 0.3941], ["Ga", 0.0, 0.0, 0.3941], ["Ga", 0.1667, 0.3333, 0.3941], ["Ga", 0.3333, 0.6667, 0.3941], ["Ga", 0.3333, 0.1667, 0.3941], ["Ga", 0.5, 0.5, 0.3941], ["Ga", 0.6667, 0.8333, 0.3941], ["Ga", 0.5, 0.0, 0.3941], ["Ga", 0.6667, 0.3333, 0.3941], ["Ga", 0.8333, 0.6667, 0.3941], ["Ga", 0.8333, 0.1667, 0.3941], ["N", 0.1667, 0.6667, 0.3798], ["N", 0.3333, 1.0, 0.3798], ["N", 0.1667, 0.1667, 0.3798], ["N", 0.3333, 0.5, 0.3798], ["N", 0.5, 0.8333, 0.3798], ["N", 0.5, 0.3333, 0.3798], ["N", 0.6667, 0.6667, 0.3798], ["N", 0.8333, 1.0, 0.3798], ["N", 0.6667, 0.1667, 0.3798], ["N", 0.8333, 0.5, 0.3798], ["N", 0.0, 0.8333, 0.3798], ["N", 1.0, 0.3333, 0.3798], ["H", 0.3333, 1.0, 0.3571], ["H", 0.1667, 0.1667, 0.3571], ["H", 0.3333, 0.5, 0.3571], ["H", 0.5, 0.8333, 0.3571], ["H", 0.6667, 0.6667, 0.3571], ["H", 0.6667, 0.1667, 0.3571], ["H", 0.8333, 0.5, 0.3571], ["H", 0.0, 0.8333, 0.3571], ["H", 1.0, 0.3333, 0.3571], ["Ga", 0.9981, 0.4893, 0.9964], ["Ga", 0.1626, 0.8337, 0.9996], ["Ga", 0.0008, 0.0026, 0.0016], ["Ga", 0.1725, 0.3391, 0.9997], ["Ga", 0.3403, 0.6715, 0.9971], ["Ga", 0.3344, 0.1695, 0.0012], ["Ga", 0.4989, 0.4977, 0.9992], ["Ga", 0.668, 0.832, 0.0026], ["Ga", 0.5012, 0.0031, 0.0017], ["Ga", 0.6672, 0.3394, 0.0017], ["Ga", 0.84, 0.6695, 0.003], ["Ga", 0.8307, 0.1635, 0.0045], ["N", 0.166, 0.6629, 0.0105], ["N", 0.3315, 0.9992, 0.0144], ["N", 0.1685, 0.1708, 0.0144], ["N", 0.3369, 0.5059, 0.0139], ["N", 0.5011, 0.8355, 0.0146], ["N", 0.4998, 0.3348, 0.0157], ["N", 0.6665, 0.6628, 0.014], ["N", 0.8321, 0.9978, 0.0167], ["N", 0.6668, 0.1721, 0.0154], ["N", 0.8401, 0.4993, 0.0146], ["N", 0.0018, 0.8382, 0.016], ["N", 0.0024, 0.33, 0.0145], ["Ga", 0.1666, 0.6656, 0.0562], ["Ga", 0.3326, 0.9998, 0.0579], ["Ga", 0.1671, 0.1676, 0.058], ["Ga", 0.3342, 0.5013, 0.0575], ["Ga", 0.4995, 0.833, 0.0581], ["Ga", 0.4999, 0.3338, 0.0585], ["Ga", 0.6661, 0.6654, 0.058], ["Ga", 0.8335, 0.9994, 0.0593], ["Ga", 0.6661, 0.1675, 0.0588], ["Ga", 0.835, 0.4993, 0.058], ["Ga", 0.0008, 0.8344, 0.0588], ["Ga", 0.0014, 0.334, 0.058], ["N", 0.0, 0.5, 0.0722], ["N", 0.1667, 0.8333, 0.0722], ["N", 0.0, 0.0, 0.0722], ["N", 0.1667, 0.3333, 0.0722], ["N", 0.3333, 0.6667, 0.0722], ["N", 0.3333, 0.1667, 0.0722], ["N", 0.5, 0.5, 0.0722], ["N", 0.6667, 0.8333, 0.0722], ["N", 0.5, 0.0, 0.0722], ["N", 0.6667, 0.3333, 0.0722], ["N", 0.8333, 0.6667, 0.0722], ["N", 0.8333, 0.1667, 0.0722], ["Ga", 0.0, 0.5, 0.1159], ["Ga", 0.1667, 0.8333, 0.1159], ["Ga", 0.0, 0.0, 0.1159], ["Ga", 0.1667, 0.3333, 0.1159], ["Ga", 0.3333, 0.6667, 0.1159], ["Ga", 0.3333, 0.1667, 0.1159], ["Ga", 0.5, 0.5, 0.1159], ["Ga", 0.6667, 0.8333, 0.1159], ["Ga", 0.5, 0.0, 0.1159], ["Ga", 0.6667, 0.3333, 0.1159], ["Ga", 0.8333, 0.6667, 0.1159], ["Ga", 0.8333, 0.1667, 0.1159], ["N", 0.1667, 0.6667, 0.1301], ["N", 0.3333, 1.0, 0.1301], ["N", 0.1667, 0.1667, 0.1301], ["N", 0.3333, 0.5, 0.1301], ["N", 0.5, 0.8333, 0.1301], ["N", 0.5, 0.3333, 0.1301], ["N", 0.6667, 0.6667, 0.1301], ["N", 0.8333, 1.0, 0.1301], ["N", 0.6667, 0.1667, 0.1301], ["N", 0.8333, 0.5, 0.1301], ["N", 0.0, 0.8333, 0.1301], ["N", 1.0, 0.3333, 0.1301], ["Ga", 0.1667, 0.6667, 0.1738], ["Ga", 0.3333, 1.0, 0.1738], ["Ga", 0.1667, 0.1667, 0.1738], ["Ga", 0.3333, 0.5, 0.1738], ["Ga", 0.5, 0.8333, 0.1738], ["Ga", 0.5, 0.3333, 0.1738], ["Ga", 0.6667, 0.6667, 0.1738], ["Ga", 0.8333, 1.0, 0.1738], ["Ga", 0.6667, 0.1667, 0.1738], ["Ga", 0.8333, 0.5, 0.1738], ["Ga", 0.0, 0.8333, 0.1738], ["Ga", 1.0, 0.3333, 0.1738], ["N", 0.0, 0.5, 0.1881], ["N", 0.1667, 0.8333, 0.1881], ["N", 0.0, 0.0, 0.1881], ["N", 0.1667, 0.3333, 0.1881], ["N", 0.3333, 0.6667, 0.1881], ["N", 0.3333, 0.1667, 0.1881], ["N", 0.5, 0.5, 0.1881], ["N", 0.6667, 0.8333, 0.1881], ["N", 0.5, 0.0, 0.1881], ["N", 0.6667, 0.3333, 0.1881], ["N", 0.8333, 0.6667, 0.1881], ["N", 0.8333, 0.1667, 0.1881], ["Ga", 0.0, 0.5, 0.2317], ["Ga", 0.1667, 0.8333, 0.2317], ["Ga", 0.0, 0.0, 0.2317], ["Ga", 0.1667, 0.3333, 0.2317], ["Ga", 0.3333, 0.6667, 0.2317], ["Ga", 0.3333, 0.1667, 0.2317], ["Ga", 0.5, 0.5, 0.2317], ["Ga", 0.6667, 0.8333, 0.2317], ["Ga", 0.5, 0.0, 0.2317], ["Ga", 0.6667, 0.3333, 0.2317], ["Ga", 0.8333, 0.6667, 0.2317], ["Ga", 0.8333, 0.1667, 0.2317], ["N", 0.1667, 0.6667, 0.246], ["N", 0.3333, 1.0, 0.246], ["N", 0.1667, 0.1667, 0.246], ["N", 0.3333, 0.5, 0.246], ["N", 0.5, 0.8333, 0.246], ["N", 0.5, 0.3333, 0.246], ["N", 0.6667, 0.6667, 0.246], ["N", 0.8333, 1.0, 0.246], ["N", 0.6667, 0.1667, 0.246], ["N", 0.8333, 0.5, 0.246], ["N", 0.0, 0.8333, 0.246], ["N", 1.0, 0.3333, 0.246], ["H", 0.3333, 1.0, 0.2688], ["H", 0.1667, 0.1667, 0.2688], ["H", 0.3333, 0.5, 0.2688], ["H", 0.5, 0.8333, 0.2688], ["H", 0.6667, 0.6667, 0.2688], ["H", 0.6667, 0.1667, 0.2688], ["H", 0.8333, 0.5, 0.2688], ["H", 0.0, 0.8333, 0.2688], ["H", 1.0, 0.3333, 0.2688], ["Be", 0.6614, 0.2523, 0.838], ["O", 0.0916, 0.1004, 0.817], ["O", 0.887, 0.3926, 0.7822], ["O", 0.5219, 0.816, 0.913], ["Be", 0.7409, 0.2317, 0.8914], ["O", 0.7633, 0.1822, 0.8207], ["O", 0.14, 0.4615, 0.9031], ["O", 0.4874, 0.2884, 0.7148], ["Be", 0.9695, 0.4331, 0.7168], ["Be", 0.9654, 0.991, 0.8329], ["O", 0.0219, 0.6788, 0.7776], ["O", 0.9777, 0.9539, 0.8667], ["Be", 0.4157, 0.237, 0.8352], ["Be", 0.3461, 0.1383, 0.703], ["Be", 0.8212, 0.164, 0.6988], ["Be", 0.0379, 0.3425, 0.6835], ["Be", 0.8885, 0.3545, 0.8156], ["O", 0.4794, 0.4663, 0.9581], ["O", 0.796, 0.4116, 0.8394], ["Be", 0.7691, 0.538, 0.8381], ["O", 0.9831, 0.233, 0.9246], ["Be", 0.5027, 0.3883, 0.7413], ["O", 0.544, 0.8801, 0.7074], ["Be", 0.0821, 0.1037, 0.8792], ["O", 0.0867, 0.5156, 0.7452], ["O", 0.7858, 0.6482, 0.8635], ["Be", 0.4103, 0.7939, 0.6859], ["Mg", 0.6399, 0.8524, 0.7422], ["O", 0.4158, 0.8601, 0.8656], ["Be", 0.1746, 0.4554, 0.8278], ["O", 0.1552, 0.8703, 0.7379], ["O", 0.2952, 0.0694, 0.7907], ["Be", 0.4035, 0.5525, 0.7438], ["Be", 0.938, 0.4428, 0.8593], ["O", 0.6354, 0.786, 0.6617], ["O", 0.6216, 0.9679, 0.7767], ["Be", 0.0061, 0.5329, 0.7706], ["O", 0.1815, 0.8971, 0.8721], ["O", 0.5218, 0.4605, 0.8648], ["O", 0.9928, 0.5705, 0.8807], ["O", 0.5066, 0.0277, 0.9609], ["Mg", 0.33, 0.0108, 0.9444], ["O", 0.4877, 0.5554, 0.8119], ["O", 0.1537, 0.0639, 0.9048], ["Be", 0.7566, 0.0848, 0.7915], ["Be", 0.7224, 0.3146, 0.691], ["O", 0.7959, 0.6656, 0.6663], ["Be", 0.8232, 0.7873, 0.7288], ["Mg", 0.0168, 0.3031, 0.7611], ["O", 0.1847, 0.3438, 0.6699], ["Be", 0.6612, 0.6714, 0.6783], ["O", 0.7269, 0.2345, 0.9255], ["O", 0.4046, 0.033, 0.7135], ["Be", 0.8778, 0.2633, 0.9425], ["O", 0.3792, 0.8713, 0.7613], ["Be", 0.3095, 0.8712, 0.8872], ["Be", 0.0108, 0.2877, 0.8912], ["Be", 0.828, 0.9987, 0.9568], ["O", 0.7679, 0.5796, 0.8051], ["Be", 0.7781, 0.519, 0.7295], ["Be", 0.3657, 0.8204, 0.834], ["Be", 0.5201, 0.009, 0.7644], ["Be", 0.0201, 0.7411, 0.7466], ["O", 0.8136, 0.8728, 0.8266], ["Mg", 0.1355, 0.1716, 0.9377], ["O", 0.3011, 0.4989, 0.8511], ["O", 0.4333, 0.7601, 0.8139], ["Be", 0.7029, 0.8681, 0.8472], ["O", 0.8233, 0.4269, 0.7135], ["O", 0.9771, 0.0269, 0.9618], ["Be", 0.488, 0.1704, 0.8889], ["O", 0.3284, 0.6478, 0.6653], ["Be", 0.2073, 0.5803, 0.7196], ["O", 0.9585, 0.9058, 0.7111], ["O", 0.1091, 0.2498, 0.8725], ["O", 0.3958, 0.6925, 0.9569], ["Be", 0.1382, 0.8321, 0.8409], ["Be", 0.6284, 0.6158, 0.866], ["O", 0.3338, 0.3878, 0.9074], ["Be", 0.1776, 0.664, 0.6791], ["O", 0.0801, 0.506, 0.6894], ["O", 0.5192, 0.2986, 0.9141], ["Be", 0.7742, 0.5355, 0.9476], ["Mg", 0.2221, 0.866, 0.7821], ["O", 0.6359, 0.3409, 0.6669], ["O", 0.2049, 0.123, 0.7116], ["O", 0.2385, 0.8172, 0.8218], ["O", 0.4559, 0.9384, 0.665], ["O", 0.6615, 0.1631, 0.7048], ["O", 0.0609, 0.0193, 0.7628], ["O", 0.6579, 0.382, 0.9614], ["O", 0.4888, 0.6888, 0.7616], ["Be", 0.2376, 0.4119, 0.8831], ["O", 0.6559, 0.4769, 0.7518], ["Be", 0.4171, 0.4527, 0.84], ["Be", 0.4551, 0.791, 0.7799], ["Be", 0.6507, 0.109, 0.9482], ["Mg", 0.644, 0.6424, 0.7809], ["Be", 0.1881, 0.178, 0.6802], ["Be", 0.3314, 0.503, 0.6817], ["O", 0.6915, 0.8536, 0.9611], ["O", 0.3823, 0.025, 0.9037], ["O", 0.2018, 0.3681, 0.9577], ["O", 0.1498, 0.8615, 0.9597], ["O", 0.3421, 0.3094, 0.8209], ["O", 0.7932, 0.8314, 0.7615], ["Be", 0.554, 0.7874, 0.944], ["Be", 0.0562, 0.9002, 0.8911], ["O", 0.879, 0.2503, 0.6664], ["O", 0.8859, 0.6748, 0.729], ["O", 0.4043, 0.4223, 0.7592], ["O", 0.5424, 0.2467, 0.8162], ["Be", 0.5285, 0.0127, 0.6952], ["O", 0.2698, 0.7426, 0.7082], ["Be", 0.2726, 0.0529, 0.8855], ["O", 0.1115, 0.748, 0.6641], ["O", 0.8046, 0.0147, 0.6972], ["Be", 0.3636, 0.4271, 0.7927], ["O", 0.4909, 0.4952, 0.6702], ["Mg", 0.7015, 0.386, 0.7844], ["Be", 0.9332, 0.0013, 0.691], ["O", 0.9945, 0.7911, 0.8272], ["O", 0.2437, 0.7361, 0.9098], ["Be", 0.9257, 0.6872, 0.8019], ["O", 0.7888, 0.121, 0.9631], ["Mg", 0.969, 0.7554, 0.6885], ["Be", 0.668, 0.8691, 0.6911], ["Be", 0.7742, 0.1325, 0.853], ["Be", 0.1838, 0.2562, 0.8178], ["O", 0.3462, 0.2054, 0.667], ["Be", 0.0047, 0.7777, 0.9438], ["Be", 0.0929, 0.3931, 0.9368], ["Be", 0.3483, 0.4359, 0.9403], ["O", 0.3155, 0.5268, 0.7159], ["O", 0.3428, 0.187, 0.96], ["Be", 0.8918, 0.6218, 0.895], ["O", 0.9605, 0.2802, 0.7169], ["O", 0.55, 0.1658, 0.7626], ["Be", 0.1031, 0.9916, 0.7305], ["O", 0.7, 0.9841, 0.8649], ["O", 0.9812, 0.4178, 0.9572], ["Be", 0.3004, 0.8769, 0.728], ["O", 0.8742, 0.6694, 0.9632], ["O", 0.9712, 0.772, 0.9109], ["Be", 0.4407, 0.3508, 0.8903], ["O", 0.8921, 0.114, 0.777], ["O", 0.0398, 0.0638, 0.665], ["O", 0.1887, 0.3794, 0.7986], ["Be", 0.6747, 0.3518, 0.9246], ["O", 0.62, 0.1943, 0.8708], ["Be", 0.5467, 0.8617, 0.879], ["Be", 0.4986, 0.3452, 0.6788], ["Be", 0.3672, 0.7396, 0.9247], ["Be", 0.4501, 0.1555, 0.7887], ["Be", 0.1564, 0.0675, 0.789], ["Be", 0.5379, 0.1738, 0.7264], ["Be", 0.9101, 0.9871, 0.7686], ["Be", 0.4626, 0.6598, 0.8316], ["O", 0.6816, 0.7373, 0.7109], ["Be", 0.4858, 0.3259, 0.9483], ["O", 0.7795, 0.5033, 0.9155], ["O", 0.8744, 0.2677, 0.8747], ["O", 0.0311, 0.4367, 0.8332], ["O", 0.3774, 0.1933, 0.8682], ["Be", 0.8794, 0.7953, 0.8473], ["O", 0.5805, 0.7254, 0.8586], ["Be", 0.1258, 0.5962, 0.8973]]}, "structure_after_r2scan": {"lattice_angstrom": [[9.567, 5.524, 0.0], [-9.567, 5.524, 0.0], [0.0, 0.0, 44.832]], "sites_fractional": [["Ga", 0.0034, 0.5023, 0.6207], ["Ga", 0.1625, 0.8273, 0.6264], ["Ga", 0.0042, 0.0085, 0.6256], ["Ga", 0.1717, 0.3351, 0.6267], ["Ga", 0.3403, 0.6679, 0.6241], ["Ga", 0.3356, 0.1687, 0.6256], ["Ga", 0.5014, 0.5014, 0.6267], ["Ga", 0.6655, 0.8319, 0.6228], ["Ga", 0.4952, 0.993, 0.6262], ["Ga", 0.6638, 0.3331, 0.6264], ["Ga", 0.8284, 0.6678, 0.6261], ["Ga", 0.8375, 0.175, 0.6278], ["N", 0.1711, 0.6667, 0.6102], ["N", 0.3287, 0.9979, 0.6125], ["N", 0.1713, 0.1715, 0.6108], ["N", 0.3357, 0.4988, 0.6113], ["N", 0.5002, 0.8337, 0.6093], ["N", 0.5008, 0.3352, 0.6111], ["N", 0.6642, 0.6629, 0.6096], ["N", 0.8347, 0.006, 0.6125], ["N", 0.665, 0.1655, 0.6131], ["N", 0.8345, 0.5005, 0.6124], ["N", 0.9988, 0.8362, 0.6124], ["N", 0.0062, 0.3365, 0.6112], ["Ga", 0.1684, 0.6677, 0.567], ["Ga", 0.3326, 0.9999, 0.5686], ["Ga", 0.1678, 0.1677, 0.5679], ["Ga", 0.334, 0.4993, 0.5681], ["Ga", 0.4999, 0.8336, 0.567], ["Ga", 0.4998, 0.3341, 0.5681], ["Ga", 0.6656, 0.6652, 0.5673], ["Ga", 0.8338, 0.0013, 0.5685], ["Ga", 0.6663, 0.166, 0.569], ["Ga", 0.8322, 0.5001, 0.5679], ["Ga", 0.9998, 0.834, 0.5686], ["Ga", 0.0012, 0.3326, 0.5676], ["N", 0.0, 0.5, 0.5536], ["N", 0.1667, 0.8333, 0.5536], ["N", 0.0, 0.0, 0.5536], ["N", 0.1667, 0.3333, 0.5536], ["N", 0.3333, 0.6667, 0.5536], ["N", 0.3333, 0.1667, 0.5536], ["N", 0.5, 0.5, 0.5536], ["N", 0.6667, 0.8333, 0.5536], ["N", 0.5, 0.0, 0.5536], ["N", 0.6667, 0.3333, 0.5536], ["N", 0.8333, 0.6667, 0.5536], ["N", 0.8333, 0.1667, 0.5536], ["Ga", 0.0, 0.5, 0.51], ["Ga", 0.1667, 0.8333, 0.51], ["Ga", 0.0, 0.0, 0.51], ["Ga", 0.1667, 0.3333, 0.51], ["Ga", 0.3333, 0.6667, 0.51], ["Ga", 0.3333, 0.1667, 0.51], ["Ga", 0.5, 0.5, 0.51], ["Ga", 0.6667, 0.8333, 0.51], ["Ga", 0.5, 0.0, 0.51], ["Ga", 0.6667, 0.3333, 0.51], ["Ga", 0.8333, 0.6667, 0.51], ["Ga", 0.8333, 0.1667, 0.51], ["N", 0.1667, 0.6667, 0.4957], ["N", 0.3333, 1.0, 0.4957], ["N", 0.1667, 0.1667, 0.4957], ["N", 0.3333, 0.5, 0.4957], ["N", 0.5, 0.8333, 0.4957], ["N", 0.5, 0.3333, 0.4957], ["N", 0.6667, 0.6667, 0.4957], ["N", 0.8333, 1.0, 0.4957], ["N", 0.6667, 0.1667, 0.4957], ["N", 0.8333, 0.5, 0.4957], ["N", 0.0, 0.8333, 0.4957], ["N", 1.0, 0.3333, 0.4957], ["Ga", 0.1667, 0.6667, 0.452], ["Ga", 0.3333, 1.0, 0.452], ["Ga", 0.1667, 0.1667, 0.452], ["Ga", 0.3333, 0.5, 0.452], ["Ga", 0.5, 0.8333, 0.452], ["Ga", 0.5, 0.3333, 0.452], ["Ga", 0.6667, 0.6667, 0.452], ["Ga", 0.8333, 1.0, 0.452], ["Ga", 0.6667, 0.1667, 0.452], ["Ga", 0.8333, 0.5, 0.452], ["Ga", 0.0, 0.8333, 0.452], ["Ga", 1.0, 0.3333, 0.452], ["N", 0.0, 0.5, 0.4378], ["N", 0.1667, 0.8333, 0.4378], ["N", 0.0, 0.0, 0.4378], ["N", 0.1667, 0.3333, 0.4378], ["N", 0.3333, 0.6667, 0.4378], ["N", 0.3333, 0.1667, 0.4378], ["N", 0.5, 0.5, 0.4378], ["N", 0.6667, 0.8333, 0.4378], ["N", 0.5, 0.0, 0.4378], ["N", 0.6667, 0.3333, 0.4378], ["N", 0.8333, 0.6667, 0.4378], ["N", 0.8333, 0.1667, 0.4378], ["Ga", 0.0, 0.5, 0.3941], ["Ga", 0.1667, 0.8333, 0.3941], ["Ga", 0.0, 0.0, 0.3941], ["Ga", 0.1667, 0.3333, 0.3941], ["Ga", 0.3333, 0.6667, 0.3941], ["Ga", 0.3333, 0.1667, 0.3941], ["Ga", 0.5, 0.5, 0.3941], ["Ga", 0.6667, 0.8333, 0.3941], ["Ga", 0.5, 0.0, 0.3941], ["Ga", 0.6667, 0.3333, 0.3941], ["Ga", 0.8333, 0.6667, 0.3941], ["Ga", 0.8333, 0.1667, 0.3941], ["N", 0.1667, 0.6667, 0.3798], ["N", 0.3333, 1.0, 0.3798], ["N", 0.1667, 0.1667, 0.3798], ["N", 0.3333, 0.5, 0.3798], ["N", 0.5, 0.8333, 0.3798], ["N", 0.5, 0.3333, 0.3798], ["N", 0.6667, 0.6667, 0.3798], ["N", 0.8333, 1.0, 0.3798], ["N", 0.6667, 0.1667, 0.3798], ["N", 0.8333, 0.5, 0.3798], ["N", 0.0, 0.8333, 0.3798], ["N", 1.0, 0.3333, 0.3798], ["H", 0.3333, 1.0, 0.3571], ["H", 0.1667, 0.1667, 0.3571], ["H", 0.3333, 0.5, 0.3571], ["H", 0.5, 0.8333, 0.3571], ["H", 0.6667, 0.6667, 0.3571], ["H", 0.6667, 0.1667, 0.3571], ["H", 0.8333, 0.5, 0.3571], ["H", 0.0, 0.8333, 0.3571], ["H", 1.0, 0.3333, 0.3571], ["Ga", 0.9951, 0.4871, 0.9963], ["Ga", 0.1603, 0.8317, 0.9993], ["Ga", 0.9992, 0.0015, 0.0013], ["Ga", 0.1701, 0.3375, 0.9996], ["Ga", 0.339, 0.6702, 0.9971], ["Ga", 0.3324, 0.1678, 0.0011], ["Ga", 0.4965, 0.4959, 0.9987], ["Ga", 0.6669, 0.8309, 0.0022], ["Ga", 0.4984, 0.0012, 0.0016], ["Ga", 0.6651, 0.3382, 0.0016], ["Ga", 0.8379, 0.6675, 0.0024], ["Ga", 0.8282, 0.1621, 0.0045], ["N", 0.1643, 0.6612, 0.0105], ["N", 0.3292, 0.9976, 0.0144], ["N", 0.1668, 0.1697, 0.0143], ["N", 0.3352, 0.5043, 0.0138], ["N", 0.5004, 0.8345, 0.0145], ["N", 0.498, 0.3336, 0.0155], ["N", 0.6648, 0.6614, 0.0137], ["N", 0.8308, 0.9968, 0.0167], ["N", 0.6643, 0.1707, 0.0154], ["N", 0.8378, 0.4979, 0.0146], ["N", 0.9996, 0.8364, 0.0158], ["N", 0.0003, 0.3284, 0.0146], ["Ga", 0.1663, 0.6653, 0.0561], ["Ga", 0.3323, 0.9997, 0.0578], ["Ga", 0.1667, 0.1676, 0.0578], ["Ga", 0.334, 0.501, 0.0573], ["Ga", 0.4994, 0.833, 0.0579], ["Ga", 0.4996, 0.3337, 0.0583], ["Ga", 0.6658, 0.6651, 0.0577], ["Ga", 0.8333, 0.9992, 0.0592], ["Ga", 0.6657, 0.1675, 0.0587], ["Ga", 0.8348, 0.4993, 0.0579], ["Ga", 0.0005, 0.8342, 0.0585], ["Ga", 0.0012, 0.3339, 0.058], ["N", 0.0, 0.5, 0.0722], ["N", 0.1667, 0.8333, 0.0722], ["N", 0.0, 0.0, 0.0722], ["N", 0.1667, 0.3333, 0.0722], ["N", 0.3333, 0.6667, 0.0722], ["N", 0.3333, 0.1667, 0.0722], ["N", 0.5, 0.5, 0.0722], ["N", 0.6667, 0.8333, 0.0722], ["N", 0.5, 0.0, 0.0722], ["N", 0.6667, 0.3333, 0.0722], ["N", 0.8333, 0.6667, 0.0722], ["N", 0.8333, 0.1667, 0.0722], ["Ga", 0.0, 0.5, 0.1159], ["Ga", 0.1667, 0.8333, 0.1159], ["Ga", 0.0, 0.0, 0.1159], ["Ga", 0.1667, 0.3333, 0.1159], ["Ga", 0.3333, 0.6667, 0.1159], ["Ga", 0.3333, 0.1667, 0.1159], ["Ga", 0.5, 0.5, 0.1159], ["Ga", 0.6667, 0.8333, 0.1159], ["Ga", 0.5, 0.0, 0.1159], ["Ga", 0.6667, 0.3333, 0.1159], ["Ga", 0.8333, 0.6667, 0.1159], ["Ga", 0.8333, 0.1667, 0.1159], ["N", 0.1667, 0.6667, 0.1301], ["N", 0.3333, 1.0, 0.1301], ["N", 0.1667, 0.1667, 0.1301], ["N", 0.3333, 0.5, 0.1301], ["N", 0.5, 0.8333, 0.1301], ["N", 0.5, 0.3333, 0.1301], ["N", 0.6667, 0.6667, 0.1301], ["N", 0.8333, 1.0, 0.1301], ["N", 0.6667, 0.1667, 0.1301], ["N", 0.8333, 0.5, 0.1301], ["N", 0.0, 0.8333, 0.1301], ["N", 1.0, 0.3333, 0.1301], ["Ga", 0.1667, 0.6667, 0.1738], ["Ga", 0.3333, 1.0, 0.1738], ["Ga", 0.1667, 0.1667, 0.1738], ["Ga", 0.3333, 0.5, 0.1738], ["Ga", 0.5, 0.8333, 0.1738], ["Ga", 0.5, 0.3333, 0.1738], ["Ga", 0.6667, 0.6667, 0.1738], ["Ga", 0.8333, 1.0, 0.1738], ["Ga", 0.6667, 0.1667, 0.1738], ["Ga", 0.8333, 0.5, 0.1738], ["Ga", 0.0, 0.8333, 0.1738], ["Ga", 1.0, 0.3333, 0.1738], ["N", 0.0, 0.5, 0.1881], ["N", 0.1667, 0.8333, 0.1881], ["N", 0.0, 0.0, 0.1881], ["N", 0.1667, 0.3333, 0.1881], ["N", 0.3333, 0.6667, 0.1881], ["N", 0.3333, 0.1667, 0.1881], ["N", 0.5, 0.5, 0.1881], ["N", 0.6667, 0.8333, 0.1881], ["N", 0.5, 0.0, 0.1881], ["N", 0.6667, 0.3333, 0.1881], ["N", 0.8333, 0.6667, 0.1881], ["N", 0.8333, 0.1667, 0.1881], ["Ga", 0.0, 0.5, 0.2317], ["Ga", 0.1667, 0.8333, 0.2317], ["Ga", 0.0, 0.0, 0.2317], ["Ga", 0.1667, 0.3333, 0.2317], ["Ga", 0.3333, 0.6667, 0.2317], ["Ga", 0.3333, 0.1667, 0.2317], ["Ga", 0.5, 0.5, 0.2317], ["Ga", 0.6667, 0.8333, 0.2317], ["Ga", 0.5, 0.0, 0.2317], ["Ga", 0.6667, 0.3333, 0.2317], ["Ga", 0.8333, 0.6667, 0.2317], ["Ga", 0.8333, 0.1667, 0.2317], ["N", 0.1667, 0.6667, 0.246], ["N", 0.3333, 1.0, 0.246], ["N", 0.1667, 0.1667, 0.246], ["N", 0.3333, 0.5, 0.246], ["N", 0.5, 0.8333, 0.246], ["N", 0.5, 0.3333, 0.246], ["N", 0.6667, 0.6667, 0.246], ["N", 0.8333, 1.0, 0.246], ["N", 0.6667, 0.1667, 0.246], ["N", 0.8333, 0.5, 0.246], ["N", 0.0, 0.8333, 0.246], ["N", 1.0, 0.3333, 0.246], ["H", 0.3333, 1.0, 0.2688], ["H", 0.1667, 0.1667, 0.2688], ["H", 0.3333, 0.5, 0.2688], ["H", 0.5, 0.8333, 0.2688], ["H", 0.6667, 0.6667, 0.2688], ["H", 0.6667, 0.1667, 0.2688], ["H", 0.8333, 0.5, 0.2688], ["H", 0.0, 0.8333, 0.2688], ["H", 1.0, 0.3333, 0.2688], ["Be", 0.6559, 0.2486, 0.838], ["O", 0.0923, 0.0991, 0.8178], ["O", 0.8823, 0.3856, 0.781], ["O", 0.5211, 0.8196, 0.9131], ["Be", 0.7339, 0.2261, 0.8912], ["O", 0.7616, 0.1755, 0.8202], ["O", 0.1295, 0.4503, 0.9034], ["O", 0.4861, 0.288, 0.7142], ["Be", 0.9687, 0.4318, 0.7162], ["Be", 0.9661, 0.9895, 0.8336], ["O", 0.0171, 0.6728, 0.7768], ["O", 0.9727, 0.9412, 0.867], ["Be", 0.4139, 0.2372, 0.8352], ["Be", 0.3436, 0.1382, 0.7032], ["Be", 0.8202, 0.1632, 0.6982], ["Be", 0.0369, 0.341, 0.6829], ["Be", 0.8831, 0.3464, 0.8144], ["O", 0.4735, 0.4619, 0.9577], ["O", 0.791, 0.4052, 0.8384], ["Be", 0.7674, 0.5329, 0.8372], ["O", 0.9713, 0.2251, 0.9257], ["Be", 0.5036, 0.3889, 0.7405], ["O", 0.542, 0.8784, 0.7069], ["Be", 0.0719, 0.0889, 0.8807], ["O", 0.0847, 0.5137, 0.7444], ["O", 0.7821, 0.641, 0.8625], ["Be", 0.4085, 0.7925, 0.6856], ["Mg", 0.6432, 0.8541, 0.7415], ["O", 0.4156, 0.8589, 0.8651], ["Be", 0.1665, 0.4444, 0.8274], ["O", 0.1532, 0.8667, 0.7373], ["O", 0.2907, 0.0551, 0.7924], ["Be", 0.4036, 0.5543, 0.7433], ["Be", 0.9337, 0.4353, 0.8584], ["O", 0.6343, 0.7852, 0.6612], ["O", 0.6232, 0.9717, 0.7742], ["Be", 0.0025, 0.5274, 0.7701], ["O", 0.1795, 0.8889, 0.871], ["O", 0.5133, 0.456, 0.8648], ["O", 0.9909, 0.5647, 0.8793], ["O", 0.4988, 0.0222, 0.9608], ["Mg", 0.3244, 0.009, 0.9437], ["O", 0.4836, 0.5553, 0.8117], ["O", 0.149, 0.0512, 0.9052], ["Be", 0.7566, 0.0822, 0.7907], ["Be", 0.718, 0.313, 0.6908], ["O", 0.7974, 0.6683, 0.6658], ["Be", 0.8226, 0.7855, 0.7286], ["Mg", 0.0159, 0.2985, 0.7605], ["O", 0.1832, 0.3429, 0.6695], ["Be", 0.663, 0.673, 0.678], ["O", 0.718, 0.2264, 0.9253], ["O", 0.4016, 0.0319, 0.7131], ["Be", 0.868, 0.2581, 0.943], ["O", 0.3778, 0.8704, 0.7609], ["Be", 0.3064, 0.8645, 0.8866], ["Be", 0.999, 0.2778, 0.8924], ["Be", 0.8261, 0.9985, 0.9567], ["O", 0.764, 0.5744, 0.8043], ["Be", 0.7782, 0.5183, 0.7287], ["Be", 0.3657, 0.8133, 0.8337], ["Be", 0.5178, 0.0098, 0.7633], ["Be", 0.0182, 0.7383, 0.7461], ["O", 0.815, 0.8743, 0.8264], ["Mg", 0.1332, 0.1684, 0.9369], ["O", 0.2794, 0.4702, 0.8516], ["O", 0.4519, 0.7763, 0.8131], ["Be", 0.709, 0.8697, 0.8486], ["O", 0.8227, 0.426, 0.7126], ["O", 0.9748, 0.0254, 0.9616], ["Be", 0.4828, 0.1661, 0.8887], ["O", 0.3283, 0.6474, 0.6649], ["Be", 0.2066, 0.58, 0.7195], ["O", 0.9582, 0.9066, 0.7114], ["O", 0.0914, 0.2308, 0.8752], ["O", 0.3943, 0.6927, 0.9568], ["Be", 0.1325, 0.8141, 0.8406], ["Be", 0.6258, 0.6093, 0.8655], ["O", 0.3223, 0.3735, 0.9079], ["Be", 0.1752, 0.663, 0.6789], ["O", 0.078, 0.5045, 0.6883], ["O", 0.5137, 0.2938, 0.914], ["Be", 0.7736, 0.5291, 0.9471], ["Mg", 0.218, 0.8538, 0.7826], ["O", 0.6334, 0.3394, 0.6664], ["O", 0.2029, 0.1236, 0.7119], ["O", 0.229, 0.7897, 0.8217], ["O", 0.4557, 0.9385, 0.6645], ["O", 0.6588, 0.1621, 0.7045], ["O", 0.0604, 0.0108, 0.764], ["O", 0.6541, 0.3786, 0.9612], ["O", 0.4892, 0.6906, 0.7609], ["Be", 0.2227, 0.3932, 0.8833], ["O", 0.6565, 0.4751, 0.751], ["Be", 0.4074, 0.4516, 0.8402], ["Be", 0.4616, 0.7979, 0.7788], ["Be", 0.6425, 0.1019, 0.9481], ["Mg", 0.6423, 0.6361, 0.7796], ["Be", 0.1864, 0.1765, 0.6802], ["Be", 0.3297, 0.5024, 0.6814], ["O", 0.6903, 0.8521, 0.9607], ["O", 0.3786, 0.0193, 0.9032], ["O", 0.1949, 0.3645, 0.9577], ["O", 0.1471, 0.8581, 0.9594], ["O", 0.3438, 0.3087, 0.819], ["O", 0.7921, 0.8273, 0.7613], ["Be", 0.552, 0.7883, 0.9441], ["Be", 0.0541, 0.8887, 0.8907], ["O", 0.8781, 0.2479, 0.6658], ["O", 0.885, 0.6735, 0.728], ["O", 0.4075, 0.4254, 0.7585], ["O", 0.5384, 0.2419, 0.8161], ["Be", 0.5266, 0.0114, 0.695], ["O", 0.2682, 0.7413, 0.7078], ["Be", 0.2683, 0.0449, 0.8847], ["O", 0.1103, 0.747, 0.6637], ["O", 0.8026, 0.0131, 0.6969], ["Be", 0.3624, 0.426, 0.7919], ["O", 0.4894, 0.4928, 0.6697], ["Mg", 0.6968, 0.3786, 0.7836], ["Be", 0.9323, 0.0011, 0.6912], ["O", 0.9925, 0.7845, 0.8264], ["O", 0.2408, 0.7279, 0.9088], ["Be", 0.9215, 0.6814, 0.801], ["O", 0.7806, 0.1162, 0.9636], ["Mg", 0.9704, 0.758, 0.6883], ["Be", 0.666, 0.8679, 0.6907], ["Be", 0.7751, 0.1306, 0.8527], ["Be", 0.1855, 0.2544, 0.816], ["O", 0.3429, 0.2034, 0.6668], ["Be", 0.0025, 0.7717, 0.9435], ["Be", 0.0831, 0.3858, 0.9371], ["Be", 0.3404, 0.4285, 0.9402], ["O", 0.3143, 0.5265, 0.7155], ["O", 0.3395, 0.1842, 0.9599], ["Be", 0.89, 0.6125, 0.8945], ["O", 0.9598, 0.279, 0.7163], ["O", 0.5441, 0.1652, 0.7623], ["Be", 0.1027, 0.9902, 0.7311], ["O", 0.701, 0.9839, 0.8658], ["O", 0.9721, 0.4133, 0.9573], ["Be", 0.2978, 0.8754, 0.7278], ["O", 0.8719, 0.6639, 0.9626], ["O", 0.9697, 0.7615, 0.9105], ["Be", 0.4329, 0.3442, 0.8901], ["O", 0.8921, 0.1094, 0.7764], ["O", 0.0386, 0.0619, 0.665], ["O", 0.1859, 0.3755, 0.7969], ["Be", 0.6682, 0.3453, 0.9246], ["O", 0.6142, 0.191, 0.8706], ["Be", 0.5476, 0.8696, 0.8795], ["Be", 0.4963, 0.3447, 0.6782], ["Be", 0.3653, 0.7378, 0.9244], ["Be", 0.4448, 0.1483, 0.7893], ["Be", 0.1541, 0.0573, 0.7906], ["Be", 0.5344, 0.1728, 0.7261], ["Be", 0.9099, 0.9813, 0.7693], ["Be", 0.4919, 0.6805, 0.8282], ["O", 0.6813, 0.7364, 0.7105], ["Be", 0.4813, 0.3227, 0.9482], ["O", 0.7768, 0.4947, 0.915], ["O", 0.8684, 0.2649, 0.8747], ["O", 0.0236, 0.426, 0.832], ["O", 0.3708, 0.1883, 0.8679], ["Be", 0.8782, 0.7898, 0.8467], ["O", 0.5855, 0.724, 0.8578], ["Be", 0.1214, 0.5875, 0.8967]]}, "definitions": "The barrier for holes is the channel's valence edge less the insulator's, and that for electrons is the insulator's conduction edge less the channel's. By our own rule, the glass's valence edge passes over one filled level for every 20 anions, which in oxides usually puts it 0.2 to 0.7 eV under the highest, and with nitrogen can put it further. Its conduction edge passes over up to as many empty levels that are spread over fewer than ten atoms.", "run_times": ["r²SCAN and HSE06 on the channel's crystal (4 atoms): 11 s on 16 vCPUs (Intel Xeon).", "melt, quench and vibrations of the glass with PET-MAD, 6 runs (150 atoms): 2,165 to 2,335 s each on 4 vCPUs (Intel Xeon).", "r²SCAN relaxation of the glass in the DFT code, 6 runs (150 atoms): 106 to 310 s each on 16 vCPUs (AMD EPYC, Intel Xeon).", "levels of the glass in the DFT code, once with HSE06 and twice with dielectric-dependent PBE0, 6 runs (150 atoms): 158 to 509 s each on 16 vCPUs (AMD EPYC, Intel Xeon).", "melt and quench of the insulator on the channel with PET-MAD, 10 runs (335 atoms): 821 to 2,396 s each on 16 vCPUs (AMD EPYC, Intel Xeon).", "r²SCAN relaxation of the stack in the DFT code, 10 runs (425 atoms): 303 to 823 s each on 16 vCPUs (AMD EPYC, Intel Xeon)."]}